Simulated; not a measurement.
{"formula": "CsLi2SbI6", "space_group": "R-3", "property": "band gap", "method": {"name": "HSE06, without phonons or spin–orbit coupling, but for the values that name the coupling", "program": "dft", "known_error": "In our tests on 31 oxides and halides of Zn, Cd, Ga, In, Ge, Sn or Sb, HSE06's gap was nearly always narrower than the measured one, by 0.55 eV on average."}, "notes": ["HSE06's band edges were sought on its k-mesh, at points where the ground state's bands lie at or near their edges, and where its own levels pointed to a narrower gap. So a place that symmetry doesn't fix is usually taken from those bands, and is only rough.", "The change that spin–orbit coupling makes to the gap is from HSE06 made self-consistent with it.", "Coordinates of k are in the reciprocal axes of the conventional cell."], "values": {"band_gap_eV": 3.27, "gap_type": "indirect", "valence_top_at": "near k = (0.25, −0.07, 0.81)", "conduction_bottom_at": "zone-boundary point k = (0, 0, 1.5)", "least_direct_gap_eV": 3.32, "least_direct_gap_at": "near k = (0.25, −0.05, 1.08)", "band_gap_with_spin_orbit_eV": 2.91, "least_direct_gap_with_spin_orbit_eV": 3.0}, "structure": {"cell": {"a": 7.437, "c": 27.401}, "sites": [["Cs", "3a", 0, 0, 0], ["Li", "6c", 0, 0, 0.1665], ["Sb", "3b", 0, 0, 0.5], ["I", "18f", 0.0015, 0.3274, 0.2289]], "relaxed_in": "r²SCAN+rVV10", "starting_structure": "a calculated one from the Alexandria database"}, "ground_state": {"method": "r²SCAN+rVV10", "program": "dft", "energy_above_hull_meV_per_atom": 45, "band_gap_eV": 2.87, "band_gap_with_spin_orbit_eV": 2.54, "magnetic_order": "none"}, "notes_on_the_results": {"notes": ["At their nearest, the two edges' k-points lie 0.27 Å⁻¹ apart."]}, "run_times": {"this_property": ["HSE06 single point with band energies, 2 runs (10 atoms): 26 s (16 k-points, bands at 3 k-points) and 43 s (25 k-points, bands at 5 k-points) on 16 vCPUs (Intel Xeon).", "HSE06+SOC single point with band energies (10 atoms, 16 k-points, bands at 3 k-points): 4.7 min on 32 vCPUs (Intel Xeon).", "Together these used 2.8 vCPU-hours."]}}